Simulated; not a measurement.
{"formula": "Ba5In4Te4Se7", "space_group": "Imm2", "property": "band gap under pressure", "method": {"name": "r²SCAN+rVV10, from cells of slightly less and more volume with the shape and atoms relaxed, at 0 K", "program": "dft", "known_error": "In our tests of r²SCAN on nine mostly stiff crystals without moments, the gap's dE/d ln V was on average 1.0 eV from the measured one and its dE/dP 7 meV per GPa, though a soft crystal's error per GPa can be many times that."}, "notes": ["The slopes leave out spin–orbit coupling, which can change them.", "The remaining notes are on the crystal's structure and ground state.", "The gap in r²SCAN+rVV10 is typically 20 to 30% too narrow, by our tests."], "caution": "Some of these results are doubtful; see the notes after them.", "structure": {"cell": {"a": 4.471, "b": 39.996, "c": 7.602}, "sites": [["Ba", "2a", 0, 0, 0], ["Ba", "4d", 0, 0.1145, 0.1456], ["Ba", "4d", 0, 0.1877, 0.6453], ["In", "4d", 0, 0.3005, 0.6178], ["In", "4d", 0, 0.444, 0.0077], ["Te", "4d", 0, 0.0907, 0.6391], ["Te", "4d", 0, 0.2409, 0.0494], ["Se", "2b", 0, 0.5, 0.1811], ["Se", "4d", 0, 0.3405, 0.8785], ["Se", "4d", 0, 0.3476, 0.3851], ["Se", "4d", 0, 0.4468, 0.6667]], "relaxed_in": "r²SCAN+rVV10", "starting_structure": "a guess, made by putting other elements into another crystal's structure, and relaxing or resizing it with learned potentials"}, "values": {"gap_slope_with_pressure_meV_per_GPa": 2.8, "gap_slope_with_log_volume_eV": -0.09, "least_direct_gap_slope_with_log_volume_eV": -0.1, "hydrostatic_bulk_modulus_GPa": 32.6}, "ground_state": {"method": "r²SCAN+rVV10", "program": "dft", "energy_above_hull_meV_per_atom": 1, "band_gap_eV": 1.45, "band_gap_with_spin_orbit_eV": 1.35, "magnetic_order": "none"}, "notes_on_the_results": {"notes": ["With 2% less and more volume (steps of 0.02 in ln V), and the shape and atoms relaxed, the pressure changes by +0.69 and −0.62 GPa, which is a bulk modulus of 32.6 GPa. Each 1% of volume changes a by 0.18%, b by 0.38% and c by 0.43%.", "The r²SCAN+rVV10 gap changes by 0 meV when squeezed and by −4 meV when stretched, so dE/d ln V is −0.09 eV and dE/dP is 2.8 meV per GPa. The two sides differ, so that slope is rough.", "The gap stays direct, so the least direct gap has nearly the same slope.", "A slope of under 1 eV in the volume is within the method's error, so even its sign is unsure."]}, "run_times": {"this_property": ["r²SCAN+rVV10 relaxation in a fixed cell, 6 runs (20 atoms, 80 k-points): from 39 s (3 steps) to 67 s (5 steps) on 16 vCPUs (AMD EPYC), summing to 5.2 min.", "r²SCAN+rVV10 single point with band energies, 3 runs (20 atoms, 15 k-points, bands at 24 k-points): 16 to 29 s each on 16 vCPUs (AMD EPYC), summing to 63 s.", "Together these used 1.7 vCPU-hours."]}}